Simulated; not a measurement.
{"formula": "SmSF", "space_group": "P4/nmm", "property": "orbital make-up of the electronic states", "method": {"name": "r²SCAN, with Löwdin's projections of the states", "program": "our DFT code", "known_error": "In our tests on 61 crystals, our DFT code and VASP agreed within 0.05 eV on a centre and 1 point on a share nine times in ten, but another choice of orbitals often changes a share by 10 to 60% of itself, and typically moves a centre by 0.1 eV, or by 0.3 for an early metal's d and 0.7 for a metal's p."}, "notes": ["Our DFT code projects the states on free atoms' orbitals, made orthogonal by Löwdin's method, and our own script averages over energy, so counts and shares are approximate.", "A shell's centre is the mean energy of the middle 80% of its filled states, over all its element's atoms, and its marks are the means around their 10% and 90% points. Its count includes its share of the bonds, so a formally empty shell has one too.", "What a shell has below the lowest energy that is counted, as in the 2s bands of N, O and F, is left out, so its count can be short.", "Energies are from the valence-band top, and states are counted down to −12 eV. A shell may have gaps between its marks, so its centre is a mean and needn't be a level. Weight in a distant band can pull a mark far out, and the centre too.", "The shares of the highest filled and the lowest empty state are means over any states that are degenerate with them. Those within 0.3 eV can differ, since a flatter band nearby can outweigh that state.", "The rest of the states lies in shells that aren't named, such as most elements' outer s, or in no orbital, as between the atoms. Most metals' empty p shells aren't projected on, so their neighbours' counts and shares take in part of that weight.", "The d shell of Sm is wide enough to take in part of the neighbours' states, so its weight in the filled states can be too high.", "The remaining notes are on the crystal's structure and ground state.", "Sm is calculated as trivalent, with its 4f electrons held in the core, so their moment and levels are left out. Its PAW file is pslibrary's, regenerated with an added f projector that was set by agreement with VASP.", "The gap in r²SCAN is typically 20 to 30% too narrow, by our tests."], "values": {"filled_shells": {"Sm 5d": {"electrons_per_atom": 1.5, "centre_eV": -3.76, "lower_mark_eV": -10.2, "upper_mark_eV": -1.0}, "S 3p": {"electrons_per_atom": 4.7, "centre_eV": -1.7, "lower_mark_eV": -3.0, "upper_mark_eV": -0.6}, "F 2p": {"electrons_per_atom": 5.6, "centre_eV": -5.68, "lower_mark_eV": -6.4, "upper_mark_eV": -4.6}}, "shares_within_0.3_eV_of_the_valence_band_top_percent": {"S 3p": 88, "Sm 5d": 5, "F 2p": 3, "the rest": 4}, "shares_within_0.3_eV_of_the_conduction_band_bottom_percent": {"Sm 5d": 88, "S 3p": 2, "the rest": 10}, "shares_of_the_highest_filled_state_percent": {"S 3p": 94, "Sm 5d": 3, "F 2p": 1, "the rest": 2}, "shares_of_the_lowest_empty_state_percent": {"Sm 5d": 90, "the rest": 10}}, "structure": {"origin_choice": 2, "cell": {"a": 3.875, "c": 6.878}, "sites": [["Sm", "2c", 0.25, 0.25, 0.2274], ["S", "2c", 0.25, 0.25, 0.6473], ["F", "2a", 0.75, 0.25, 0]], "relaxed_in": "r²SCAN", "starting_structure": "a measured one from the Crystallography Open Database"}, "ground_state": {"method": "r²SCAN", "program": "our DFT code", "energy_above_hull_meV_per_atom": 0, "magnetic_order_without_4f_moments": "none"}, "run_times": {"this_property": ["Our DFT code, r²SCAN single point with density of states (6 atoms, 196 k-points, 1,568-point k-mesh for the density of states): 14 s on 4 vCPUs (AMD EPYC)."]}}